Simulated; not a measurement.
{"formula": "CaMg2AsP", "space_group": "P3m1", "property": "band gap under pressure", "method": {"name": "r²SCAN, from cells of slightly less and more volume with the shape and atoms relaxed, at 0 K", "program": "dft", "known_error": "In our tests of r²SCAN on nine mostly stiff crystals without moments, the gap's dE/d ln V was on average 1.0 eV from the measured one and its dE/dP 7 meV per GPa, though a soft crystal's error per GPa can be many times that."}, "notes": ["The remaining notes are on the crystal's structure and ground state.", "The gap in r²SCAN is typically 20 to 30% too narrow, by our tests."], "caution": "Some of these results are doubtful; see the notes after them.", "values": {"gap_slope_with_pressure_meV_per_GPa": -24.0, "gap_slope_with_log_volume_eV": 1.39, "least_direct_gap_slope_with_log_volume_eV": null, "hydrostatic_bulk_modulus_GPa": 57.7}, "structure": {"cell": {"a": 4.288, "c": 7.034}, "sites": [["Ca", "1a", 0, 0, 0], ["Mg", "1b", "1/3", "2/3", 0.3573], ["Mg", "1c", "2/3", "1/3", 0.626], ["As", "1b", "1/3", "2/3", 0.7464], ["P", "1c", "2/3", "1/3", 0.2509]], "relaxed_in": "r²SCAN", "starting_structure": "a calculated one from the Open Quantum Materials Database"}, "ground_state": {"method": "r²SCAN", "program": "dft", "energy_above_hull_meV_per_atom": 4, "band_gap_eV": 1.73, "magnetic_order": "none"}, "notes_on_the_results": {"notes": ["With 2% less and more volume (steps of 0.02 in ln V), and the shape and atoms relaxed, the pressure changes by +1.20 and −1.11 GPa, which is a bulk modulus of 57.7 GPa. Each 1% of volume changes a by 0.30% and c by 0.41%.", "The r²SCAN gap changes by −29 meV when squeezed and by +27 meV when stretched, so dE/d ln V is 1.39 eV and dE/dP is −24.0 meV per GPa.", "The least direct gap changes by +64 meV when squeezed and by −101 meV when stretched. Those make no single slope. The squeezed side alone gives a dE/d ln V of −3.20 eV and the stretched side −5.04, and neither counts as a result."]}, "run_times": {"this_property": ["r²SCAN relaxation in a fixed cell, 5 runs (5 atoms, 450 k-points): from 13 s (2 steps) to 20 s (3 steps) on 4 vCPUs (AMD EPYC), summing to 81 s.", "r²SCAN single point with band energies, 3 runs (5 atoms, 108 k-points, bands at 47 k-points): 8 to 9 s each on 4 vCPUs (AMD EPYC), summing to 26 s.", "Together these used 7.1 vCPU-minutes."]}}